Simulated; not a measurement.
{"formula": "CdBeTe2", "space_group": "Pmn2_1", "property": "electric field gradients and quadrupole couplings", "method": {"name": "r²SCAN+rVV10", "program": "dft", "known_error": "In our tests on 74 crystals, 83 quadrupole couplings of various elements lay typically 10% from the measured ones, and within 25% four times in five, though small ones can be far off."}, "notes": ["The gradients are for atoms at rest. Vzz is the tensor's principal value of largest size. A coupling is the size of eQVzz/h, for the isotope's tabulated quadrupole moment Q (Stone, IAEA, INDC(NDS)-0833, 2021). A site's number counts its element's sites in the structure's order.", "Spin–orbit coupling is left out, which can move the gradients at and beside Te. In our tests it moved some heavy elements' by next to nothing, and Bi's in Bi₂Se₃ by over half.", "The remaining notes are on the crystal's structure and ground state.", "The gap in r²SCAN+rVV10 is typically 20 to 30% too narrow, by our tests.", "With spin–orbit coupling a gap in r²SCAN+rVV10 is usually too narrow, so it needn't be nearer the real one than the gap without."], "structure": {"cell": {"a": 4.235, "b": 8.678, "c": 6.062}, "sites": [["Cd", "2a", 0, 0.1442, 0], ["Be", "2a", 0, 0.6098, -0.0005], ["Te", "2a", 0, 0.4031, 0.277], ["Te", "2a", 0, 0.8522, 0.2005]], "relaxed_in": "r²SCAN+rVV10", "starting_structure": "a calculated one from the Alexandria database"}, "values": {"sites": {"Cd": {"Vzz_1e21_V_per_m2": -2.12, "asymmetry": 0.02}, "Be": {"Vzz_1e21_V_per_m2": -0.066, "asymmetry": 0.34, "Vzz_axis": "at 40° to its shortest bond (to Te)", "isotope": "9Be", "quadrupole_coupling_size_MHz": 0.084, "highest_NQR_line_MHz": 0.043}, "Te1": {"Vzz_1e21_V_per_m2": -3.93, "asymmetry": 0.25}, "Te2": {"Vzz_1e21_V_per_m2": -9.14, "asymmetry": 0.43}}}, "ground_state": {"method": "r²SCAN+rVV10", "program": "dft", "energy_above_hull_meV_per_atom": 39, "magnetic_order": "none"}, "notes_on_the_results": {"notes": ["The remaining notes are on the crystal's structure and ground state.", "Another structure of this formula, one built by analogy in space group I-42d, lies 21 meV per atom below the crystal."]}, "run_times": {"this_property": ["r²SCAN+rVV10 single point with electric field gradients (8 atoms, 180 k-points): 22 s on 4 vCPUs (AMD EPYC)."]}}